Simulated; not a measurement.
{"formula": "Sr2Au6In", "space_group": "P-3m1", "property": "orbital make-up of the electronic states", "method": {"name": "r²SCAN, with Löwdin's projections of the states", "program": "our DFT code", "known_error": "In our tests on 61 crystals, our DFT code and VASP agreed within 0.05 eV on a centre and 1 point on a share nine times in ten, but another choice of orbitals often changes a share by 10 to 60% of itself, and typically moves a centre by 0.1 eV, or by 0.3 for an early metal's d and 0.7 for a metal's p."}, "notes": ["Our DFT code projects the states on free atoms' orbitals, made orthogonal by Löwdin's method, and our own script averages over energy, so counts and shares are approximate.", "A shell's centre is the mean energy of the middle 80% of its filled states, over all its element's atoms, and its marks are the means around their 10% and 90% points. Its count includes its share of the bonds, so a formally empty shell has one too.", "Energies are from the Fermi level, and states are counted down to −12 eV, or −17 for In 5s and In 5p. A shell may have gaps between its marks, so its centre is a mean and needn't be a level. Weight in a distant band can pull a mark far out, and the centre too.", "Densities of states are of both spins, and are converged to about 5%, except beside narrow peaks and in dips. Those at the Fermi level are averaged over about 0.1 eV, so beside a steep edge they take in its tail.", "The empty d shell of Sr is projected on for the shares, and not for the counts.", "The d shell of Sr is wide enough to take in part of the neighbours' states, so its weight at the Fermi level can be too high.", "These states are calculated without spin–orbit coupling, which would split Au 5d and In 5p."], "caution": "Some of these results are doubtful; see the notes after them.", "structure": {"cell": {"a": 6.367, "c": 5.849}, "sites": [["Sr", "2d", "1/3", "2/3", 0.1653], ["Au", "6i", 0.1844, 0.8156, 0.6736], ["In", "1a", 0, 0, 0]], "relaxed_in": "r²SCAN", "starting_structure": "a calculated one from the Alexandria database"}, "values": {"filled_shells": {"Au 5d": {"electrons_per_atom": 9.8, "centre_eV": -4.33, "lower_mark_eV": -5.6, "upper_mark_eV": -2.9}, "In 5s": {"electrons_per_atom": 1.5, "centre_eV": -5.79, "lower_mark_eV": -7.9, "upper_mark_eV": -1.2}, "In 5p": {"electrons_per_atom": 2.6, "centre_eV": -2.87, "lower_mark_eV": -5.9, "upper_mark_eV": -0.4}}, "states_at_the_fermi_level_per_eV_per_atom": 0.32, "mean_states_per_eV_per_atom_in_ranges_from_the_fermi_level": {"−1.5 to 0 eV": 0.35, "−0.3 to 0 eV": 0.31, "0 to 0.3 eV": 0.31, "0 to 1.5 eV": 0.35}, "shares_at_the_fermi_level_percent": {"Sr 4d": 24, "In 5p": 15, "Au 5d": 14, "In 5s": 4, "the rest": 44}, "states_at_the_fermi_level_per_eV_per_atom_of_its_element": {"Sr 4d": 0.34, "Au 5d": 0.065, "In 5s": 0.1, "In 5p": 0.42}}, "ground_state": {"method": "r²SCAN", "program": "our DFT code", "energy_above_hull_meV_per_atom": 21, "magnetic_order": "none"}, "notes_on_the_results": {"notes": ["Within 1.5 eV of the Fermi level the density of states, per eV and atom and averaged over about 0.1 eV, is highest (0.49) at the upper end of that range. Within 1.5 eV of the Fermi level it is lowest (0.26) at −0.75 eV.", "The rest of the states lies in shells that aren't named, such as most elements' outer s, or in no orbital, as between the atoms. At the Fermi level it is so large that the named shells are a poor description. Most metals' empty p shells aren't projected on, so their neighbours' counts and shares take in part of that weight."]}, "run_times": {"this_property": ["Our DFT code, r²SCAN single point with density of states, 2 runs (9 atoms, 294 k-points, 1,584-point k-mesh for the density of states): 22 to 23 s each on 16 vCPUs (AMD EPYC).", "Of these, the runs added for the analysis of the shells (methods run: r²SCAN) used 5.9 vCPU-minutes.", "Of these, the runs added for the analysis of the Fermi level (methods run: r²SCAN) used 6.1 vCPU-minutes.", "A calculation may also rest on runs that weren't added for it."]}}